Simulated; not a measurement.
{"formula": "Sc2Nb2C3", "space_group": "C2/m", "property": "electric field gradients and quadrupole couplings", "method": {"name": "r²SCAN", "program": "dft", "known_error": "In our tests on 74 crystals, 83 quadrupole couplings of various elements lay typically 10% from the measured ones, and within 25% four times in five, though small ones can be far off."}, "notes": ["The gradients are for atoms at rest. Vzz is the tensor's principal value of largest size. A coupling is the size of eQVzz/h, for the isotope's tabulated quadrupole moment Q (Stone, IAEA, INDC(NDS)-0833, 2021). A site's number counts its element's sites in the structure's order."], "caution": "Some of these results are doubtful; see the notes after them.", "structure": {"cell": {"a": 10.829, "b": 3.272, "c": 5.554, "beta": 103.31}, "sites": [["Sc", "4i", 0.3809, 0, 0.1358], ["Nb", "4i", 0.1397, 0, 0.3481], ["C", "2a", 0, 0, 0], ["C", "4i", 0.2531, 0, 0.7382]], "relaxed_in": "r²SCAN", "starting_structure": "a calculated one, made by putting other elements into a structure from the Materials Project or the Crystallography Open Database and relaxing it with the learned potential PET-OMat"}, "values": {"sites": {"Sc": {"Vzz_1e21_V_per_m2": 2.14, "asymmetry": 0.15, "isotope": "45Sc", "quadrupole_coupling_size_MHz": 11.4, "highest_NQR_line_MHz": 2.43}, "Nb": {"Vzz_1e21_V_per_m2": -13.6, "asymmetry": 0.53, "Vzz_axis": "towards a neighbouring C", "isotope": "93Nb", "quadrupole_coupling_size_MHz": 105, "highest_NQR_line_MHz": 17.1}, "C1": {"Vzz_1e21_V_per_m2": -1.51, "asymmetry": 0.3}, "C2": {"Vzz_1e21_V_per_m2": 0.43, "asymmetry": 0.08}}}, "ground_state": {"method": "r²SCAN", "program": "dft", "energy_above_hull_meV_per_atom": 65, "magnetic_order": "none"}, "notes_on_the_results": {"notes": ["By Löwdin's projections, Nb's d orbitals hold 3.97 electrons, and dxy + dx²−y² − (dxz + dyz)/2 − dz² is +0.02, with z along the axis of Vzz. These counts move charge from anions to cations, so they compare only between sites with like neighbours, and to about 0.03 electron. A positive imbalance makes Vzz more positive, but uneven p orbitals, which aren't counted, often outweigh it.", "At Sc, C1 and C2, a coarser mesh of k-points may change the gradient by up to a quarter, or by 0.04 × 10²¹ V/m² where it is small.", "The remaining notes are on the crystal's structure and ground state.", "Another structure of this formula, one built by analogy with a form of Nb₂V₂C₃, in space group C2/m too but with its atoms arranged differently, lies 62 meV per atom below the crystal."]}, "run_times": {"this_property": ["r²SCAN single point with electric field gradients, 2 runs (7 atoms): 10 s (1,920 k-points) and 23 s (4,320 k-points) on 16 vCPUs (AMD EPYC).", "r²SCAN single point (7 atoms, 972 k-points): 8 s on 16 vCPUs (AMD EPYC).", "Together these used 11 vCPU-minutes."]}}